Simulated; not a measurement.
{"formula": "Y6CuTe2", "space_group": "P-62m", "property": "plasma frequency and Fermi velocity", "method": {"name": "r²SCAN+rVV10", "program": "The DFT code and BoltzTraP2 26.3.1", "known_error": "In our tests on 28 metals, its plasma frequencies missed the measured ones by 13% in the median and were mostly too high, most of all in the magnets Fe and FeSn, at 1.7 and 2.6 times the measured."}, "notes": ["BoltzTraP2 interpolated the bands from 152 irreducible k-points. The sums over the Fermi surface are at 300 K, without spin–orbit coupling. The plasma frequency is Drude's, unscreened. All electrons are taken to have one mean free path λ, which isn't calculated. Correlations that make electrons heavier are left out.", "These are the figures of the magnetic order that is given, and can change much with that order."], "caution": "The crystal's structure or ground state is in some doubt; see the notes after the results.", "values": {"plasma_frequency_eV": 2.17, "rms_fermi_velocity_1e5_m_per_s": 2.53, "resistivity_times_mean_free_path_1e-16_ohm_m2": 28.0, "lowest_plasma_frequency_eV": 1.39, "highest_plasma_frequency_eV": 3.2, "resistivity_times_mean_free_path_along_best_axis_1e-16_ohm_m2": 13.7, "resistivity_times_mean_free_path_along_worst_axis_1e-16_ohm_m2": 58.4, "spin_polarisation_of_current_percent": 20}, "structure": {"cell": {"a": 8.37, "c": 3.978}, "sites": [["Y", "3f", 0.4039, 0, 0], ["Y", "3g", 0.7574, 0, 0.5], ["Cu", "1a", 0, 0, 0], ["Te", "2d", "1/3", "2/3", 0.5]], "relaxed_in": "r²SCAN+rVV10", "starting_structure": "a calculated one from the Alexandria database"}, "ground_state": {"method": "r²SCAN+rVV10", "program": "dft", "energy_above_hull_meV_per_atom": 21, "magnetic_order": "ferrimagnetic", "kind_of_order_is_decided_in_this_method": false}, "notes_on_the_results": {"notes": ["The plasma frequency is 1.39 eV in the ab plane and 3.20 along c, with a root mean square of 2.17.", "The resistivity times λ is 58.4 × 10⁻¹⁶ Ω m² in the ab plane and 13.7 along c, with a harmonic mean of 28.0.", "The mean plasma frequency is 1.68 eV for the majority spin and 1.38 eV for the minority spin, which add in squares. In these sums the two spins have 0.39 and 0.37 states per eV and atom, with root-mean-square velocities of 2.74 and 2.29 × 10⁵ m/s. With one relaxation time, the current's spin polarisation is 20%, in favour of the majority spin.", "The remaining notes are on the crystal's structure and ground state.", "Another structure of this formula, one built by analogy with a form of Lu₆CuTe₂, in space group Pnma, lies 16 meV per atom below the crystal.", "The magnetic order is undecided, since the lowest states are too close to rank with confidence. DFT often gives a metal weak moments that the real one lacks, so this one's may not be real.", "In its magnetic order, a distortion strains the crystal by up to 0.4% and shifts atoms by up to 0.03 Å, which is averaged out in the structure that is given."]}, "run_times": {"this_property": ["r²SCAN+rVV10 single point with band energies, 3 runs (9 atoms, 468 k-points, spin-polarised): from 66 s (bands at 152 k-points) to 80 s (bands at 320 k-points) on 16 vCPUs (AMD EPYC), summing to 3.6 min.", "BoltzTraP2, band interpolation and Boltzmann transport, 2 runs (9 atoms, 14 bands): 5 s (63 irreducible k-points) and 5 s (152 irreducible k-points) on 4 vCPUs (AMD EPYC).", "Together these used 58 vCPU-minutes."]}}